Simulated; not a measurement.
{"material": "amorphous SiO₂/largely crystalline HfO₂ with an oxide layer of 50% Gd and 50% Ho", "family": "dipole layers between amorphous silica and largely crystalline hafnia", "design": {"dopant": "Ho", "codopant": "Gd", "share": 50}, "added_cations_1e14_per_cm2": {"Gd": 3.63, "Ho": 3.63}, "method": "Learned potentials made this structure. NEP89 quenched the two films, and PET-MAD relaxed them, and then, with every mass set to 25 u, melted the middle of the stack at 5000 K, held it at 3200 K for 4.5 ps, cooled it to 1400 K in 9 ps and then to 100 K, and relaxed it. r²SCAN in VASP at 420 eV (PAW, Γ point, dipole correction) then relaxed it for up to 12 steps, towards 0.12 eV/Å. Atoms tagged 0 stayed where the potentials put them, and those tagged 2 moved as one body. A threshold shift is the vacuum step of a blank, which is the same stack with a layer of HfO₂, less this stack's. The learned potential is poor for open 4f shells, so it melted Y in place of Gd, and only the DFT relaxation tells the two apart. There Gd is trivalent, with its 4f electrons held in the core, so their levels are left out of the gap. The learned potential is poor for open 4f shells, so it melted Y in place of Ho, and only the DFT relaxation tells the two apart. There Ho is trivalent, with its 4f electrons held in the core, so their levels are left out of the gap. Our DFT code has no PAW file of Eu, Gd or Yb with 4f in the core, so VASP calculated these cells. The undoped ones are our DFT code's.", "check_against_measurements": "This method missed its check: for six elements, differences between mean shifts were 0.32 V off, where 0.25 was allowed and predicting no change gives 0.44. That supports a large change's direction, and not its size. The other quantities are unchecked. Measured with Gd alone, in other stacks: about −0.35 V from a cap of unknown dose, though +0.11 V without the gate's silicon overlayer (Caraveo-Frescas et al., Applied Physics Letters, 2012). No measured shift was compared for Ho.", "limits": "There is no silicon channel, gate metal or fixed charge, and the layer was put at the interface by hand. The potentials have no explicit long-range electrostatics. PET-MAD's energies favour large dipoles more than r²SCAN's do, so it probably exaggerates differences between layers. The slab's free faces can set its gap. The melt's height is fixed by an assumed volume for each oxide, which the added thickness mostly repeats.", "note": "This is one small glass. Its step scatters from glass to glass by 0.6 to 1.2 V, depending on the layer, so only the mean of many is a prediction. A state's shares are of its weight inside VASP's PAW spheres, and another division would give other shares.", "caution": "Some of these results are doubtful; see the notes after them.", "zero_of_the_shifts": "The blank only adds HfO₂ to HfO₂, which should shift nothing, yet its vacuum step lies 0.26 ± 0.05 V from that of the stack with no layer, for an unknown cause. So the zero of these shifts is unsure by about that much, and those from the blank were mostly more negative than the measured ones.", "threshold_shift_of_all_cells_V": {"mean": -0.358, "standard_error": 0.07, "cells": 127, "mean_from_the_stack_with_no_layer": -0.099}, "r2SCAN": {"vacuum_step_hafnia_less_silica_eV": -2.433, "slab_gap_eV": 3.631, "highest_filled_state_shares": {"Si": 0.01, "O": 0.94, "Hf": 0.0, "Gd": 0.01, "Ho": 0.04}, "lowest_empty_state_shares": {"Si": 0.0, "O": 0.14, "Hf": 0.86, "Gd": 0.0, "Ho": 0.0}, "threshold_shift_V": 1.582, "largest_force_left_eV_per_angstrom": 0.278, "dopants": {"Gd": {"effective_coordination_number": 5.96, "oxygen_bond_angstrom": 2.315, "share_of_its_oxygens_on_Si": 0.5, "share_of_its_oxygens_on_Hf": 0.5}, "Ho": {"effective_coordination_number": 4.98, "oxygen_bond_angstrom": 2.24, "share_of_its_oxygens_on_Si": 0.88, "share_of_its_oxygens_on_Hf": 0.24}}, "Si_O_Si_bridges": 38, "oxygens_on_one_Si": 20, "O_O_bonds": 0}, "structure_from_the_learned_potentials": {"cell_angstrom": [10.5, 10.5, 29.0], "elements": "Si O Si O O O O O O Si O O O O Si Si O Si O Si O O O O Si O Si Si O O Si O O Si Si Si O O O Si O Si O O O Si Si Si Si O O O O O O O O O O O Si Si O O Si O O Si O O O O O O O Hf Hf O O Hf O O O Hf O O Hf O Hf O O Hf O Hf O O Hf Hf O O Hf O O Hf O O O O Hf Hf Hf O O O O O Hf O Hf O O O O O O O O Hf Hf O O O Hf Hf Hf O O O O O O Hf Hf O O Gd O O Ho O O O Ho O Ho Gd O O O Gd Gd Ho O O", "tags": "00010100001101010001111001111001111101100101001000011001000111011110001111212111112121212121211111221211212122221112212222211211122122121222122211111111111111111111", "positions_angstrom": [[9.522, 5.212, 6.549], [1.116, 10.161, 7.759], [8.882, 2.516, 6.542], [9.262, 3.795, 14.787], [2.77, 6.05, 5.716], [3.786, 4.063, 12.529], [8.828, 3.955, 5.765], [6.67, 3.954, 9.115], [2.35, 8.626, 5.834], [1.227, 9.735, 6.17], [0.438, 8.162, 13.099], [4.764, 7.573, 12.997], [7.623, 1.512, 6.275], [4.619, 8.248, 10.194], [9.323, 7.994, 6.489], [3.424, 4.454, 9.274], [2.025, 3.406, 5.454], [4.542, 7.228, 8.999], [2.175, 1.933, 7.505], [3.151, 10.367, 11.284], [8.015, 9.612, 12.682], [0.156, 1.275, 9.291], [2.713, 0.903, 12.488], [5.944, 7.46, 8.181], [6.15, 8.318, 6.801], [4.761, 10.366, 11.583], [4.669, 8.001, 14.58], [9.925, 7.919, 9.618], [2.704, 0.436, 9.813], [8.635, 5.38, 7.916], [1.447, 2.0, 6.047], [9.789, 9.45, 9.992], [6.058, 2.352, 11.046], [8.438, 0.712, 12.535], [8.292, 5.859, 11.253], [2.316, 4.636, 11.98], [1.71, 0.561, 5.327], [4.192, 3.064, 9.449], [2.23, 6.279, 12.254], [3.375, 7.465, 6.285], [9.518, 6.581, 5.706], [8.587, 5.093, 14.074], [7.717, 8.217, 6.381], [4.391, 5.716, 9.577], [3.365, 7.484, 7.91], [2.111, 4.739, 6.43], [6.006, 10.404, 15.456], [8.258, 4.146, 8.892], [6.875, 0.624, 7.441], [3.033, 4.495, 7.726], [9.944, 7.774, 7.995], [7.284, 1.618, 13.292], [9.136, 5.642, 12.643], [5.924, 9.937, 6.893], [8.842, 2.826, 8.14], [8.544, 1.011, 10.886], [4.935, 7.755, 5.829], [0.576, 4.932, 6.929], [10.242, 9.147, 5.8], [0.745, 7.371, 10.406], [9.252, 0.407, 9.537], [5.758, 2.686, 9.535], [5.98, 1.523, 8.433], [8.667, 7.178, 10.365], [1.396, 7.638, 11.878], [8.749, 4.557, 10.381], [5.19, 1.272, 15.002], [1.67, 0.915, 8.657], [10.326, 1.927, 6.17], [8.086, 10.448, 8.286], [2.215, 4.451, 10.356], [8.352, 8.418, 16.705], [1.173, 3.864, 12.758], [3.278, 1.033, 17.878], [1.419, 4.714, 23.669], [2.955, 2.315, 19.525], [8.424, 6.159, 22.139], [4.906, 3.714, 15.742], [9.911, 1.235, 17.709], [10.387, 7.54, 19.407], [7.063, 4.526, 13.91], [1.741, 8.527, 18.764], [6.667, 2.324, 21.663], [8.326, 6.399, 17.058], [1.412, 2.271, 23.606], [6.97, 9.522, 18.992], [3.168, 3.567, 23.245], [6.402, 6.798, 17.78], [6.669, 3.574, 23.249], [1.746, 3.818, 16.099], [4.922, 9.965, 23.665], [1.646, 4.913, 17.771], [10.166, 7.566, 21.648], [3.192, 7.359, 19.491], [10.346, 6.169, 17.78], [1.468, 6.274, 20.007], [10.038, 2.249, 19.481], [5.189, 0.021, 18.552], [6.672, 10.294, 21.852], [8.425, 9.971, 23.663], [6.908, 2.703, 19.545], [3.172, 5.038, 21.853], [8.642, 3.622, 19.288], [8.344, 10.29, 17.728], [10.168, 10.293, 21.842], [3.278, 6.136, 17.837], [3.167, 2.316, 21.658], [9.851, 9.302, 18.687], [4.922, 0.908, 22.143], [10.172, 8.82, 23.231], [1.42, 0.905, 22.131], [10.161, 2.32, 21.652], [1.409, 1.086, 19.938], [7.26, 4.714, 16.652], [6.731, 1.424, 17.971], [8.42, 2.278, 23.615], [4.922, 6.156, 22.142], [5.776, 4.103, 18.84], [3.173, 8.819, 23.236], [6.682, 7.572, 21.657], [3.176, 7.565, 21.653], [3.174, 10.29, 21.845], [4.916, 4.717, 23.673], [3.419, 3.598, 17.996], [4.95, 6.389, 20.089], [1.421, 7.523, 23.601], [4.858, 1.448, 20.008], [3.372, 2.457, 16.254], [5.256, 5.131, 17.229], [8.432, 7.528, 23.614], [6.671, 5.044, 21.86], [0.302, 9.566, 15.656], [8.42, 0.912, 22.137], [1.421, 6.151, 22.135], [6.482, 7.652, 19.569], [4.915, 2.274, 23.619], [8.429, 1.102, 20.039], [4.927, 7.524, 23.612], [8.421, 4.722, 23.67], [10.171, 5.038, 21.849], [1.196, 3.548, 19.17], [6.677, 8.821, 23.241], [10.167, 3.568, 23.241], [1.423, 9.965, 23.656], [7.579, 0.314, 15.763], [7.136, 2.779, 15.348], [3.318, 8.771, 14.924], [4.989, 6.567, 15.311], [5.27, 5.496, 13.227], [2.378, 8.981, 11.751], [8.731, 6.435, 15.034], [8.418, 6.875, 19.67], [9.144, 8.739, 14.528], [2.063, 1.287, 15.294], [4.937, 1.802, 12.658], [1.148, 10.244, 17.52], [4.586, 8.852, 19.445], [5.232, 9.852, 16.743], [5.964, 9.096, 14.486], [1.77, 9.886, 13.985], [0.52, 2.62, 14.248], [6.141, 8.562, 11.635], [6.771, 6.241, 11.687], [9.874, 0.885, 13.35]]}, "structure_after_r2SCAN": {"cell_angstrom": [10.5, 10.5, 29.0], "elements": "Si O Si O O O O O O Si O O O O Si Si O Si O Si O O O O Si O Si Si O O Si O O Si Si Si O O O Si O Si O O O Si Si Si Si O O O O O O O O O O O Si Si O O Si O O Si O O O O O O O Hf Hf O O Hf O O O Hf O O Hf O Hf O O Hf O Hf O O Hf Hf O O Hf O O Hf O O O O Hf Hf Hf O O O O O Hf O Hf O O O O O O O O Hf Hf O O O Hf Hf Hf O O O O O O Hf Hf O O Gd O O Ho O O O Ho O Ho Gd O O O Gd Gd Ho O O", "tags": "00010100001101010001111001111001111101100101001000011001000111011110001111212111112121212121211111221211212122221112212222211211122122121222122211111111111111111111", "positions_angstrom": [[9.522, 5.212, 6.549], [1.116, 10.161, 7.759], [8.882, 2.516, 6.542], [9.184, 3.947, 14.735], [2.77, 6.05, 5.716], [3.648, 4.011, 12.471], [8.828, 3.955, 5.765], [6.67, 3.954, 9.115], [2.35, 8.626, 5.834], [1.227, 9.735, 6.17], [0.346, 8.169, 13.033], [4.604, 7.497, 12.8], [7.623, 1.512, 6.275], [4.572, 8.32, 10.139], [9.323, 7.994, 6.489], [3.41, 4.466, 9.268], [2.025, 3.406, 5.454], [4.542, 7.228, 8.999], [2.175, 1.933, 7.505], [3.162, 10.288, 11.196], [7.933, 9.631, 12.595], [0.171, 1.285, 9.293], [2.682, 0.895, 12.333], [5.944, 7.46, 8.181], [6.15, 8.318, 6.801], [4.756, 10.352, 11.577], [4.49, 8.009, 14.346], [9.886, 7.924, 9.603], [2.746, 0.39, 9.738], [8.635, 5.38, 7.916], [1.447, 2.0, 6.047], [9.812, 9.472, 9.986], [6.07, 2.334, 11.027], [8.421, 0.712, 12.436], [8.229, 5.908, 11.19], [2.191, 4.609, 11.904], [1.71, 0.561, 5.327], [4.192, 3.086, 9.49], [2.118, 6.232, 12.26], [3.375, 7.465, 6.285], [9.518, 6.581, 5.706], [8.506, 5.223, 13.985], [7.717, 8.217, 6.381], [4.364, 5.733, 9.614], [3.365, 7.484, 7.91], [2.111, 4.739, 6.43], [5.93, 10.391, 15.163], [8.258, 4.146, 8.892], [6.875, 0.624, 7.441], [3.033, 4.495, 7.726], [9.944, 7.774, 7.995], [7.381, 1.701, 13.216], [9.09, 5.767, 12.576], [5.924, 9.937, 6.893], [8.842, 2.826, 8.14], [8.53, 1.038, 10.811], [4.935, 7.755, 5.829], [0.576, 4.932, 6.929], [10.242, 9.147, 5.8], [0.674, 7.314, 10.382], [9.264, 0.408, 9.5], [5.757, 2.688, 9.524], [5.98, 1.523, 8.433], [8.587, 7.232, 10.305], [1.323, 7.602, 11.846], [8.733, 4.585, 10.376], [5.157, 1.291, 14.728], [1.67, 0.915, 8.657], [10.326, 1.927, 6.17], [8.086, 10.448, 8.286], [2.15, 4.472, 10.279], [8.466, 8.464, 16.701], [1.01, 3.808, 12.583], [3.359, 1.35, 17.514], [1.427, 5.045, 23.208], [3.011, 2.647, 19.103], [8.432, 6.49, 21.677], [4.892, 3.844, 15.364], [9.883, 1.56, 17.285], [10.399, 7.823, 18.942], [7.004, 4.647, 13.786], [1.73, 8.736, 18.26], [6.675, 2.654, 21.202], [8.276, 6.436, 16.958], [1.42, 2.601, 23.145], [6.97, 9.839, 18.612], [3.176, 3.897, 22.784], [6.327, 6.967, 17.44], [6.677, 3.904, 22.788], [1.715, 4.019, 15.713], [4.93, 10.296, 23.204], [1.629, 5.189, 17.332], [10.174, 7.897, 21.186], [3.193, 7.656, 19.052], [10.381, 6.343, 17.427], [1.47, 6.606, 19.599], [10.038, 2.592, 19.03], [5.201, 0.3, 18.144], [6.68, 10.624, 21.391], [8.433, 10.302, 23.202], [6.895, 2.995, 19.091], [3.18, 5.368, 21.392], [8.625, 3.941, 18.792], [8.444, 10.468, 17.422], [10.176, 10.623, 21.38], [3.253, 6.383, 17.466], [3.175, 2.647, 21.196], [9.929, 9.694, 18.53], [4.93, 1.238, 21.682], [10.18, 9.151, 22.77], [1.428, 1.235, 21.669], [10.168, 2.651, 21.19], [1.444, 1.429, 19.492], [7.148, 4.797, 16.509], [6.69, 1.73, 17.491], [8.428, 2.609, 23.154], [4.93, 6.486, 21.681], [5.593, 4.326, 18.652], [3.181, 9.149, 22.774], [6.69, 7.902, 21.195], [3.183, 7.895, 21.192], [3.182, 10.62, 21.384], [4.924, 5.048, 23.212], [3.416, 3.893, 17.536], [4.939, 6.711, 19.665], [1.429, 7.854, 23.14], [4.885, 1.71, 19.605], [3.314, 2.693, 15.876], [5.184, 5.288, 16.911], [8.439, 7.858, 23.152], [6.679, 5.375, 21.398], [0.115, 9.761, 15.525], [8.428, 1.242, 21.676], [1.429, 6.482, 21.673], [6.456, 7.964, 19.13], [4.923, 2.604, 23.158], [8.437, 1.438, 19.589], [4.935, 7.855, 23.15], [8.429, 5.052, 23.209], [10.178, 5.369, 21.388], [1.219, 3.845, 18.745], [6.685, 9.152, 22.78], [10.175, 3.898, 22.78], [1.431, 10.296, 23.195], [7.523, 0.172, 15.5], [7.073, 2.822, 15.188], [3.155, 8.787, 14.71], [4.865, 6.605, 15.116], [5.17, 5.451, 13.079], [2.315, 8.946, 11.669], [8.606, 6.566, 14.937], [8.405, 7.095, 19.241], [9.056, 8.796, 14.423], [1.976, 1.378, 15.159], [4.794, 1.841, 12.523], [1.214, 10.596, 17.197], [4.588, 9.152, 19.061], [5.122, 9.886, 16.45], [5.809, 9.08, 14.193], [1.589, 9.987, 13.774], [0.322, 2.648, 14.14], [6.08, 8.55, 11.614], [6.691, 6.252, 11.608], [9.903, 0.773, 13.194]]}, "notes_on_the_results": {"known_limit": "Where our DFT code holds a lanthanide's 4f shell in the core, it uses pslibrary's PAW files with an added f projector. That projector was set by agreement with VASP, so a repeat in VASP isn't wholly independent. "}, "run_times": ["melt and quench of 2 cells with the learned potential PET-MAD, 64 runs (164 atoms): 2,110 to 5,670 s each on 4 vCPUs (AMD EPYC, Intel Xeon).", "r²SCAN relaxation in VASP, 128 runs (164 atoms): 1,532 to 10,243 s each on 16 vCPUs (AMD EPYC, Intel Xeon).", "HSE06 single point in VASP, 4 runs (164 atoms): 1,679 to 2,540 s each on 16 vCPUs (AMD EPYC, Intel Xeon)."]}